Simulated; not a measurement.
{"series": "Responses to fields and strains: Fluorite oxides with 4 Gd on cation sites and 2 anion vacancies, in a cell of 32 formula units, as a (111) film at +2% strain", "what_changes": "the host", "about": "These values are gathered from the members' own records, and the series may have further members that aren't given here. A pair of members is compared in the methods that have both. The methods disagree on it if two put it in opposite orders, each by more than any stated margin, and it's otherwise too close to tell if one is within that margin. Signs are counted likewise. A percentage is null where the mean size is within the margin. Agreement between methods doesn't show that they're right.", "quantities": [{"quantity": "the polar phase's static permittivity normal to the film", "methods_and_checks": ["DFT, for one domain at 0 K, from structures that the learned potential PET-MAD proposed. Each functional has its own relaxations. Against measurements, the static permittivity of stress-free cells in r²SCAN+rVV10 had errors of −31 to +145% (8 values) in HfO2 and its alloys and −11 to +27% (6 values) in ZrO2 and its alloys."], "members": [{"member": "Hf0.5Zr0.5O2", "note": "In every method the polar cell lies 28 to 30% of the way from the pure phase to the tetragonal phase, so its piezoelectric constants can be far from an undistorted one's. The polar phase's ions don't respond linearly to fields of ±1 MV/cm in r²SCAN+rVV10, so its linear values may hold only for much smaller ones.", "r²SCAN+rVV10": 30.4, "r²SCAN": 33.6, "PBEsol": 35.5}, {"member": "HfO2", "note": "In r²SCAN and LDA the polar cell lies 25% of the way from the pure phase to the monoclinic phase or the tetragonal phase, so its piezoelectric constants can be far from an undistorted one's.", "r²SCAN+rVV10": 26.8, "r²SCAN": 27.3, "PBEsol": 28.9, "LDA": 27.1}, {"member": "ZrO2", "note": "In every method the polar cell lies 26 to 29% of the way from the pure phase to the tetragonal phase, so its piezoelectric constants can be far from an undistorted one's. Of two searches for the stress-free polar phase, before any neutral vacancy was added, the less distorted cell was kept, which lay 16% of the way to another phase or variant. The other, at 45%, was 22 meV per formula unit lower in r²SCAN+rVV10. The polar phase's ions don't respond linearly to fields of ±1 MV/cm in r²SCAN+rVV10, so its linear values may hold only for much smaller ones.", "r²SCAN+rVV10": 33.7, "r²SCAN": 32.2, "PBEsol": 31.7}], "agreement": {"margin": 0.3, "all methods": {"on_each_member's_sign": {"agree": 3, "disagree": 0}, "on_each_pair's_order": {"agree": 2, "disagree": 1}}, "r²SCAN against r²SCAN+rVV10": {"on_each_member's_sign": {"agree": 3, "disagree": 0}, "on_each_pair's_order": {"agree": 2, "disagree": 1}, "mean_difference": 0.733, "mean_absolute_difference_as_percent_of_the_mean_size": 5.7, "mean_absolute_difference_in_changes_between_members_as_percent_of_their_mean_size": 68.1}, "PBEsol against r²SCAN+rVV10": {"on_each_member's_sign": {"agree": 3, "disagree": 0}, "on_each_pair's_order": {"agree": 2, "disagree": 1}, "mean_difference": 1.73, "mean_absolute_difference_as_percent_of_the_mean_size": 10.1, "mean_absolute_difference_in_changes_between_members_as_percent_of_their_mean_size": 102.9}}}, {"quantity": "the polar phase's e33, in C/m²", "methods_and_checks": ["DFT, for one domain at 0 K, from structures that the learned potential PET-MAD proposed. Each functional has its own relaxations. Signs are for an axis along the polarisation, as counted from the fluorite structure. This quantity wasn't checked against measurements in HfO2 or ZrO2."], "members": [{"member": "Hf0.5Zr0.5O2", "note": "In every method the polar cell lies 28 to 30% of the way from the pure phase to the tetragonal phase, so its piezoelectric constants can be far from an undistorted one's. The polar phase's ions don't respond linearly to fields of ±1 MV/cm in r²SCAN+rVV10, so its linear values may hold only for much smaller ones.", "r²SCAN": -0.58, "PBEsol": -0.17}, {"member": "HfO2", "note": "In r²SCAN and LDA the polar cell lies 25% of the way from the pure phase to the monoclinic phase or the tetragonal phase, so its piezoelectric constants can be far from an undistorted one's.", "r²SCAN": -0.06, "PBEsol": -0.86, "LDA": -0.49}, {"member": "ZrO2", "note": "In every method the polar cell lies 26 to 29% of the way from the pure phase to the tetragonal phase, so its piezoelectric constants can be far from an undistorted one's. Of two searches for the stress-free polar phase, before any neutral vacancy was added, the less distorted cell was kept, which lay 16% of the way to another phase or variant. The other, at 45%, was 22 meV per formula unit lower in r²SCAN+rVV10. The polar phase's ions don't respond linearly to fields of ±1 MV/cm in r²SCAN+rVV10, so its linear values may hold only for much smaller ones.", "r²SCAN": -0.94, "PBEsol": -0.7}]}, {"quantity": "the polar phase's d33 with its plane clamped, in pm/V", "methods_and_checks": ["DFT, for one domain at 0 K, from structures that the learned potential PET-MAD proposed. Each functional has its own relaxations. Signs are for an axis along the polarisation, as counted from the fluorite structure. This quantity wasn't checked against measurements in HfO2 or ZrO2."], "members": [{"member": "Hf0.5Zr0.5O2", "note": "In every method the polar cell lies 28 to 30% of the way from the pure phase to the tetragonal phase, so its piezoelectric constants can be far from an undistorted one's. The polar phase's ions don't respond linearly to fields of ±1 MV/cm in r²SCAN+rVV10, so its linear values may hold only for much smaller ones.", "r²SCAN": 9.49, "PBEsol": 8.01}, {"member": "HfO2", "note": "In r²SCAN and LDA the polar cell lies 25% of the way from the pure phase to the monoclinic phase or the tetragonal phase, so its piezoelectric constants can be far from an undistorted one's.", "r²SCAN": 10.18, "PBEsol": 9.38, "LDA": 5.26}, {"member": "ZrO2", "note": "In every method the polar cell lies 26 to 29% of the way from the pure phase to the tetragonal phase, so its piezoelectric constants can be far from an undistorted one's. Of two searches for the stress-free polar phase, before any neutral vacancy was added, the less distorted cell was kept, which lay 16% of the way to another phase or variant. The other, at 45%, was 22 meV per formula unit lower in r²SCAN+rVV10. The polar phase's ions don't respond linearly to fields of ±1 MV/cm in r²SCAN+rVV10, so its linear values may hold only for much smaller ones.", "r²SCAN": 6.42, "PBEsol": 6.29}]}, {"quantity": "the tetragonal phase's static permittivity normal to the film, with its fourfold axis at about 55° to the film's normal", "methods_and_checks": ["DFT, for one domain at 0 K, from structures that the learned potential PET-MAD proposed. Each functional has its own relaxations. Against measurements, the static permittivity of stress-free cells in r²SCAN+rVV10 had errors of −31 to +145% (8 values) in HfO2 and its alloys and −11 to +27% (6 values) in ZrO2 and its alloys."], "members": [{"member": "Hf0.5Zr0.5O2", "note": "In every method the tetragonal cell has distorted with the cell's own period, and only 24 to 33% of the Hf and Zr that could have eight bonds keep them. That can halve its permittivity. The tetragonal phase's ions don't respond linearly to fields of ±1 MV/cm in r²SCAN+rVV10, so its linear values may hold only for much smaller ones.", "r²SCAN+rVV10": 25.5, "r²SCAN": 27.3, "PBEsol": 28.9, "LDA": 27.3}, {"member": "HfO2", "note": "In every method the tetragonal cell has distorted with the cell's own period, and only 38 to 43% of the Hf and Zr that could have eight bonds keep them. That can halve its permittivity.", "r²SCAN+rVV10": 25.3, "r²SCAN": 25.8, "PBEsol": 27.1, "LDA": 25.6}, {"member": "ZrO2", "note": "In every method the tetragonal cell has distorted with the cell's own period, and only 38 to 57% of the Hf and Zr that could have eight bonds keep them. That can halve its permittivity.", "r²SCAN+rVV10": 26.0, "r²SCAN": 26.5, "PBEsol": 27.2, "LDA": 25.9}], "agreement": {"margin": 0.3, "all methods": {"on_each_member's_sign": {"agree": 3, "disagree": 0}, "on_each_pair's_order": {"agree": 0, "disagree": 1, "too_close_to_tell": 2}}, "r²SCAN against r²SCAN+rVV10": {"on_each_member's_sign": {"agree": 3, "disagree": 0}, "on_each_pair's_order": {"agree": 1, "disagree": 1, "too_close_to_tell": 1}, "mean_difference": 0.933, "mean_absolute_difference_as_percent_of_the_mean_size": 3.6, "mean_absolute_difference_in_changes_between_members_as_percent_of_their_mean_size": 185.7}, "PBEsol against r²SCAN+rVV10": {"on_each_member's_sign": {"agree": 3, "disagree": 0}, "on_each_pair's_order": {"agree": 0, "disagree": 1, "too_close_to_tell": 2}, "mean_difference": 2.13, "mean_absolute_difference_as_percent_of_the_mean_size": 8.3, "mean_absolute_difference_in_changes_between_members_as_percent_of_their_mean_size": 314.3}, "LDA against r²SCAN+rVV10": {"on_each_member's_sign": {"agree": 3, "disagree": 0}, "on_each_pair's_order": {"agree": 0, "disagree": 1, "too_close_to_tell": 2}, "mean_difference": 0.667, "mean_absolute_difference_as_percent_of_the_mean_size": 2.9, "mean_absolute_difference_in_changes_between_members_as_percent_of_their_mean_size": 271.4}}}, {"quantity": "the monoclinic phase's static permittivity normal to the film, with its long axis (when stress-free) at about 55° to the film's normal, its twofold axis at about 55° to the film's normal and the normal within its obtuse angle", "methods_and_checks": ["DFT, for one domain at 0 K, from structures that the learned potential PET-MAD proposed. Each functional has its own relaxations. Against measurements, the static permittivity of stress-free cells in r²SCAN+rVV10 had errors of −31 to +145% (8 values) in HfO2 and its alloys and −11 to +27% (6 values) in ZrO2 and its alloys."], "members": [{"member": "Hf0.5Zr0.5O2", "r²SCAN+rVV10": 19.8, "r²SCAN": 20.2, "PBEsol": 20.6, "LDA": 19.5}, {"member": "HfO2", "r²SCAN+rVV10": 18.7, "r²SCAN": 19.1, "PBEsol": 19.5, "LDA": 18.6}, {"member": "ZrO2", "r²SCAN+rVV10": 21.1, "r²SCAN": 21.5, "PBEsol": 21.8, "LDA": 20.5}], "agreement": {"margin": 0.2, "all methods": {"on_each_member's_sign": {"agree": 3, "disagree": 0}, "on_each_pair's_order": {"agree": 3, "disagree": 0}}, "r²SCAN against r²SCAN+rVV10": {"on_each_member's_sign": {"agree": 3, "disagree": 0}, "on_each_pair's_order": {"agree": 3, "disagree": 0}, "mean_difference": 0.4, "mean_absolute_difference_as_percent_of_the_mean_size": 2.0, "mean_absolute_difference_in_changes_between_members_as_percent_of_their_mean_size": 0.0}, "PBEsol against r²SCAN+rVV10": {"on_each_member's_sign": {"agree": 3, "disagree": 0}, "on_each_pair's_order": {"agree": 3, "disagree": 0}, "mean_difference": 0.767, "mean_absolute_difference_as_percent_of_the_mean_size": 3.9, "mean_absolute_difference_in_changes_between_members_as_percent_of_their_mean_size": 4.2}, "LDA against r²SCAN+rVV10": {"on_each_member's_sign": {"agree": 3, "disagree": 0}, "on_each_pair's_order": {"agree": 3, "disagree": 0}, "mean_difference": -0.333, "mean_absolute_difference_as_percent_of_the_mean_size": 1.7, "mean_absolute_difference_in_changes_between_members_as_percent_of_their_mean_size": 20.8}}}]}